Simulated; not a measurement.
{"material": "ZrBi2", "space_group": "Pnnm (58)", "method": "Plane-wave PAW DFT in our DFT code, on a perfect, fully ordered crystal, which may really be disordered, or stable only at another pressure or temperature. The main method, r²SCAN, relaxed it at 0 K within its space group, and searched its primitive cell for a lower electronic or magnetic state. Its Fermi surface is in r²SCAN, PBEsol, LAK (the meta-GGA of Lebeda, Aschebrock and Kümmel), HSE06 and r²SCAN with spin–orbit coupling, all from that structure and any moments, with no further search. Spin–orbit coupling is left out unless it's named. The interpolated bands were cut into sheets at a row of energies, for a thermal mean at 295 K, and Chambers's formula was summed over the electrons' semiclassical orbits on them, without magnetic breakdown. Except in any section on phonons, the scattering isn't calculated. Every state is assumed to have either the same mean free path λ or the same relaxation time, whose size then cancels from the weak-field Hall coefficient.", "definitions": "The Hall tensor R is that of E = (R B) × J, and is negative for electrons. Its mean is a third of its trace. The Hall density is 1/|eR|, from that mean, and counts the carriers only for a single round pocket. ρλ is the resistivity times an equal path, and its mean is that of the mean conductivity. The Hall mobility is the size of the mean R over the mean resistivity, so in an anisotropic metal it mixes directions. It's left out where the anisotropy is extreme, or puts it above the mobility for every choice of axes. The ballistic conductance is per area of the named plane. x lies along a, y in the plane of a and b, and z at right angles to both.", "tests": "Our tests, as shares of a Hall tensor's largest component (or of 0.5e-10 m³/C, if that is more), for assumed scattering: in the main method, finer meshes and sheets moved about 4,000 metals' tensors at 0 K by a median 0.3%, about one in 100 by over 10%, and the worst by 56%. Our own sum over the triangles stands in for the orbits where the usual sheets failed, where ρλ differs over tenfold between directions, or where the tensors at 0 and 295 K lie very far apart. In PBEsol, VASP with BoltzTraP2 repeated 131 cells of up to 8 atoms within a median 2.5% for equal paths and 5% for equal times, though a tenth were over about 20% off, and the worst 73%. The finer settings moved the mean transverse magnetoresistance at 100 T nm by a median 0.3% of itself and up to 20%, where it's over 0.001%. HSE06's k-mesh is twice as coarse as the others', and neither it nor the phonons' meshes were tested.", "lab_check": "Our Hall coefficients missed their lab check, which was fixed beforehand for equal paths. In 15 nonmagnetic compounds at room temperature, two of them silicides and none an aluminide, the main method's differed from the measured ones by a median 59%, with one sign wrong, and 5 of 14 elements' signs were wrong too. For equal times the compounds' differed by 57%, with no sign wrong. With the phonons' own scattering they differed by 39%, with no sign wrong, in the 14 that gave a value. Most of the measurements are of films or were read off figures, and three doubtful ones were left out. Other studies of three of our worst misses, which we looked for only afterwards, differ from those used by up to tenfold and lie nearer to ours, so these figures may overstate our errors up to twofold.", "doubts": ["Dispersion may matter to its structure, and was left out, so any weakly bound layers or chains may lie too far apart.", "Some of these results are doubtful; see the notes after them."], "with_the_phonons'_scattering": "Its phonons weren't calculated, so its stability is unchecked too.", "Hall_coefficient_at_295_K_for_assumed_scattering_1e-10_m3_C": {"r²SCAN": {"equal_mean_free_paths": {"field along a": 40.5, "field along b": 7.49, "field along c": -10.2, "mean": 12.6}, "equal_relaxation_times": {"field along a": -11.4, "field along b": -22.6, "field along c": -33.9, "mean": -22.6}}, "PBEsol": {"equal_mean_free_paths": {"field along a": 36.1, "field along b": -4.02, "field along c": -15.3, "mean": 5.6}, "equal_relaxation_times": {"field along a": -4.62, "field along b": -24.6, "field along c": -34.2, "mean": -21.2}}, "LAK": {"equal_mean_free_paths": {"field along a": 39.9, "field along b": 7.9, "field along c": -14.3, "mean": 11.2}, "equal_relaxation_times": {"field along a": -10.6, "field along b": -21.6, "field along c": -34.6, "mean": -22.3}}, "HSE06": {"equal_mean_free_paths": {"field along a": 46.0, "field along b": 11.0, "field along c": -4.4, "mean": 17.5}, "equal_relaxation_times": {"field along a": -5.66, "field along b": -18.5, "field along c": -27.6, "mean": -17.2}}, "r²SCAN with spin–orbit coupling": {"equal_mean_free_paths": {"field along a": 29.8, "field along b": -34.2, "field along c": -37.4, "mean": -13.9}, "equal_relaxation_times": {"field along a": -0.633, "field along b": -58.3, "field along c": -75.7, "mean": -44.9}}}, "its_mean_for_equal_paths": {"sign": "The methods disagree on its sign.", "range_across_methods_1e-10_m3_C": 31.4, "as_percent_of_their_mean_size": 260.0, "equal_times_give_the_opposite_sign_in": ["r²SCAN", "PBEsol", "LAK", "HSE06"]}, "from_that_mean": {"r²SCAN with spin–orbit coupling": {"sign": "as of electrons", "Hall_density_1e22_per_cm3": 0.448, "Hall_density_per_atom": 0.122, "Hall_mobility_for_each_nm_of_path_cm2_V_s": 1.47}}, "by_band_in_r²SCAN_for_equal_paths": {"about": "The bands near the Fermi level, upwards in energy, but for those with next to no part. Two that a screw axis sticks together on a face of the zone count as one.", "bands": [{"percent_of_the_conductivity": 1.5, "part_of_the_mean_Hall_coefficient_1e-10_m3_C": 3.96}, {"percent_of_the_conductivity": 57.4, "part_of_the_mean_Hall_coefficient_1e-10_m3_C": 51.3}, {"percent_of_the_conductivity": 41.2, "part_of_the_mean_Hall_coefficient_1e-10_m3_C": -42.7}]}, "magnetoresistance": {"about": "The rise of the resistivity in a field, in % and to no finer than 0.001, for equal paths. It depends only on the field times the path. A mean is over fields and currents along x, y and z. These values have no lab check.", "transverse_mean": {"r²SCAN": {"100 T nm": 5.7, "1000 T nm": 130.0}, "PBEsol": {"100 T nm": 5.6, "1000 T nm": 120.0}, "LAK": {"100 T nm": 5.3, "1000 T nm": 120.0}, "HSE06": {"100 T nm": 5.8, "1000 T nm": 130.0}, "r²SCAN with spin–orbit coupling": {"100 T nm": 3.3, "1000 T nm": 93.0}}, "longitudinal_mean": {"r²SCAN": {"100 T nm": 2.0, "1000 T nm": 19.0}, "PBEsol": {"100 T nm": 2.0, "1000 T nm": 17.0}, "LAK": {"100 T nm": 1.9, "1000 T nm": 18.0}, "HSE06": {"100 T nm": 2.1, "1000 T nm": 19.0}, "r²SCAN with spin–orbit coupling": {"100 T nm": 0.81, "1000 T nm": 8.3}}, "in_r²SCAN_at_100_T_nm": {"field along x": {"current along x": 3.0, "current along y": 7.3, "current along z": 9.4}, "field along y": {"current along x": 3.8, "current along y": 1.3, "current along z": 4.3}, "field along z": {"current along x": 4.9, "current along y": 4.4, "current along z": 1.7}}}, "Fermi_surface": {"r²SCAN": {"rho_lambda_1e-16_ohm_m2": {"along a": 140.0, "along b": 60.9, "along c": 77.4, "mean": 82.3}, "mean_speed_1e5_m_s": 3.78, "ballistic_conductance_1e15_S_m2": {"(001)": 0.0924, "(100)": 0.0658, "(010)": 0.108, "(110)": 0.0802, "(101)": 0.09, "(011)": 0.0942, "(111)": 0.0915}}, "PBEsol": {"rho_lambda_1e-16_ohm_m2": {"along a": 132.0, "along b": 55.7, "along c": 67.7, "mean": 74.4}, "mean_speed_1e5_m_s": 3.5, "ballistic_conductance_1e15_S_m2": {"(001)": 0.106, "(100)": 0.0701, "(010)": 0.12, "(110)": 0.0878, "(101)": 0.102, "(011)": 0.107, "(111)": 0.103}}, "LAK": {"rho_lambda_1e-16_ohm_m2": {"along a": 136.0, "along b": 60.8, "along c": 76.5, "mean": 81.3}, "mean_speed_1e5_m_s": 3.8, "ballistic_conductance_1e15_S_m2": {"(001)": 0.0933, "(100)": 0.0676, "(010)": 0.109, "(110)": 0.0813, "(101)": 0.0911, "(011)": 0.0951, "(111)": 0.0926}}, "HSE06": {"rho_lambda_1e-16_ohm_m2": {"along a": 145.0, "along b": 65.1, "along c": 82.7, "mean": 87.4}, "mean_speed_1e5_m_s": 4.24, "ballistic_conductance_1e15_S_m2": {"(001)": 0.0863, "(100)": 0.0633, "(010)": 0.101, "(110)": 0.0757, "(101)": 0.0842, "(011)": 0.0882, "(111)": 0.0858}}, "r²SCAN with spin–orbit coupling": {"rho_lambda_1e-16_ohm_m2": {"along a": 177.0, "along b": 74.5, "along c": 79.7, "mean": 94.9}, "mean_speed_1e5_m_s": 3.01, "ballistic_conductance_1e15_S_m2": {"(001)": 0.0845, "(100)": 0.0523, "(010)": 0.0887, "(110)": 0.0662, "(101)": 0.0823, "(011)": 0.0865, "(111)": 0.0837}}}, "at_0_K": {"Hall_coefficient_1e-10_m3_C": {"r²SCAN": {"equal_mean_free_paths": {"field along a": 65.3, "field along b": 4.81, "field along c": -17.2, "mean": 17.7}, "equal_relaxation_times": {"field along a": -9.58, "field along b": -31.3, "field along c": -37.9, "mean": -26.3}}, "PBEsol": {"equal_mean_free_paths": {"field along a": 64.1, "field along b": -4.59, "field along c": -6.42, "mean": 17.7}, "equal_relaxation_times": {"field along a": 3.12, "field along b": -32.6, "field along c": -35.5, "mean": -21.6}}, "LAK": {"equal_mean_free_paths": {"field along a": 64.4, "field along b": 8.65, "field along c": -24.8, "mean": 16.1}, "equal_relaxation_times": {"field along a": -6.62, "field along b": -26.6, "field along c": -38.1, "mean": -23.8}}, "HSE06": {"equal_mean_free_paths": {"field along a": 64.0, "field along b": 22.5, "field along c": -9.4, "mean": 25.7}, "equal_relaxation_times": {"field along a": -4.37, "field along b": -21.7, "field along c": -30.2, "mean": -18.7}}, "r²SCAN with spin–orbit coupling": {"equal_mean_free_paths": {"field along a": 47.5, "field along b": -72.0, "field along c": -47.2, "mean": -23.9}, "equal_relaxation_times": {"field along a": -2.6, "field along b": -78.2, "field along c": -108.0, "mean": -62.9}}}, "largest_change_of_a_component_with_finer_meshes_and_sheets_in_r²SCAN": {"equal_mean_free_paths": {"1e-10_m3_C": 0.062, "percent_of_the_largest_component": 0.1}, "equal_relaxation_times": {"1e-10_m3_C": 0.065, "percent_of_the_largest_component": 0.2}}}, "copper_calculated_likewise": {"Hall_coefficient_at_295_K_1e-10_m3_C": {"with_the_phonons'_scattering": {"r²SCAN": -0.399, "PBEsol": -0.389, "RPBE": -0.477}, "equal_mean_free_paths": {"r²SCAN": -0.357, "PBEsol": -0.358, "LAK": -0.35, "HSE06": -0.375}, "equal_relaxation_times": {"r²SCAN": -0.452, "PBEsol": -0.453, "LAK": -0.444, "HSE06": -0.472}}, "transverse_magnetoresistance_at_100_T_nm_percent": {"r²SCAN": 0.027, "PBEsol": 0.027, "LAK": 0.027, "HSE06": 0.028}}, "structure_in_r²SCAN": {"conventional_cell": {"lengths_A": [10.3572, 15.6173, 4.0472], "angles_deg": [90.0, 90.0, 90.0]}, "primitive_vectors_A": [[10.3572, 0.0, 0.0], [0.0, 15.6173, 0.0], [0.0, 0.0, 4.0472]], "fractional_sites": [["Zr", 0.0211, 0.2488, 0.0], ["Zr", 0.9789, 0.7512, 0.0], ["Zr", 0.4789, 0.7488, 0.5], ["Zr", 0.5211, 0.2512, 0.5], ["Zr", 0.1636, 0.506, 0.0], ["Zr", 0.8364, 0.494, 0.0], ["Zr", 0.3364, 0.006, 0.5], ["Zr", 0.6636, 0.994, 0.5], ["Bi", 0.1225, 0.0573, 0.0], ["Bi", 0.8775, 0.9427, 0.0], ["Bi", 0.3775, 0.5573, 0.5], ["Bi", 0.6225, 0.4427, 0.5], ["Bi", 0.2675, 0.6996, 0.0], ["Bi", 0.7325, 0.3004, 0.0], ["Bi", 0.2325, 0.1996, 0.5], ["Bi", 0.7675, 0.8004, 0.5], ["Bi", 0.344, 0.3477, 0.0], ["Bi", 0.656, 0.6523, 0.0], ["Bi", 0.156, 0.8477, 0.5], ["Bi", 0.844, 0.1523, 0.5], ["Bi", 0.4873, 0.8945, 0.0], ["Bi", 0.5127, 0.1055, 0.0], ["Bi", 0.0127, 0.3945, 0.5], ["Bi", 0.9873, 0.6055, 0.5]]}, "notes_on_the_results": {"doubts": ["The mean Hall coefficient's sign depends on the scattering: r²SCAN's for equal paths is the opposite of that for equal times, and so may be wrong.", "In r²SCAN its bands' parts of the mean Hall coefficient for equal paths nearly cancel, so unequal scattering could change even its sign.", "In r²SCAN its ρλ differs 2.3-fold between directions, so a polycrystal's Hall coefficient can lie far from this mean."]}, "run_times": ["r²SCAN relaxation of the crystal, with a search for lower electronic states, in our DFT code (24 atoms): 248 s on 32 vCPUs (AMD EPYC).", "r²SCAN Fermi sheets at 295 K, with their orbits in a magnetic field, in our DFT code (24 atoms): 427 s on 16 vCPUs (Intel Xeon).", "r²SCAN Fermi sheets at 0 K, with their orbits in a magnetic field, in our DFT code, 2 runs (24 atoms): 58 to 166 s each on 16 vCPUs (AMD EPYC).", "PBEsol Fermi sheets at 295 K, with their orbits in a magnetic field, in our DFT code (24 atoms): 622 s on 16 vCPUs (AMD EPYC 9755).", "PBEsol Fermi sheets at 0 K, with their orbits in a magnetic field, in our DFT code (24 atoms): 141 s on 16 vCPUs (Intel Xeon).", "LAK Fermi sheets at 295 K, with their orbits in a magnetic field, in our DFT code (24 atoms): 269 s on 16 vCPUs (AMD EPYC).", "LAK Fermi sheets at 0 K, with their orbits in a magnetic field, in our DFT code (24 atoms): 147 s on 16 vCPUs (Intel Xeon).", "HSE06 Fermi sheets at 295 K, with their orbits in a magnetic field, in our DFT code (24 atoms): 685 s on 16 vCPUs (Intel Xeon).", "HSE06 Fermi sheets at 0 K, with their orbits in a magnetic field, in our DFT code (24 atoms): 380 s on 16 vCPUs (Intel Xeon).", "r²SCAN with spin–orbit coupling Fermi sheets at 295 K, with their orbits in a magnetic field, in our DFT code (24 atoms): 539 s on 16 vCPUs (Intel Xeon).", "r²SCAN with spin–orbit coupling Fermi sheets at 0 K, with their orbits in a magnetic field, in our DFT code (24 atoms): 474 s on 16 vCPUs (Intel Xeon)."]}